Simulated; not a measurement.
{"material": "amorphous SiO₂/largely crystalline HfO₂ with an oxide layer of 50% Sm and 50% V", "family": "dipole layers between amorphous silica and largely crystalline hafnia", "design": {"dopant": "Sm", "codopant": "V", "share": 50}, "added_cations_1e14_per_cm2": {"Sm": 3.63, "V": 3.63}, "method": "Learned potentials made this structure. NEP89 quenched the two films, and PET-MAD relaxed them, and then, with every mass set to 25 u, melted the middle of the stack at 5000 K, held it at 3200 K for 4.5 ps, cooled it to 1400 K in 9 ps and then to 100 K, and relaxed it. r²SCAN in our DFT code at 500 eV (PAW, Γ point, dipole correction) then relaxed it for up to 12 steps, towards 0.12 eV/Å. Atoms tagged 0 stayed where the potentials put them, and those tagged 2 moved as one body. The undoped stacks' and crystalline oxides' values were calculated beforehand in our DFT code, with the same PAW files. A threshold shift is the vacuum step of a blank, which is the same stack with a layer of HfO₂, less this stack's. The learned potential is poor for open 4f shells, so it melted Y in place of Sm, and only the DFT relaxation tells the two apart. There Sm is trivalent, with its 4f electrons held in the core, so their levels are left out of the gap.", "check_against_measurements": "This method missed its check: for six elements, differences between mean shifts were 0.32 V off, where 0.25 was allowed and predicting no change gives 0.44. That supports a large change's direction, and not its size. The other quantities are unchecked. No measured shift was compared for Sm. No measured shift was compared for V.", "limits": "There is no silicon channel, gate metal or fixed charge, and the layer was put at the interface by hand. The potentials have no explicit long-range electrostatics. PET-MAD's energies favour large dipoles more than r²SCAN's do, so it probably exaggerates differences between layers. The slab's free faces can set its gap. The melt's height is fixed by an assumed volume for each oxide, which the added thickness mostly repeats.", "note": "This is one small glass. Its step scatters from glass to glass by 0.6 to 1.2 V, depending on the layer, so only the mean of many is a prediction. A state's shares are as our DFT code divides it among the atoms, and another division would give other shares.", "caution": "Some of these results are doubtful; see the notes after them.", "zero_of_the_shifts": "The blank only adds HfO₂ to HfO₂, which should shift nothing, yet its vacuum step lies 0.26 ± 0.05 V from that of the stack with no layer, for an unknown cause. So the zero of these shifts is unsure by about that much, and those from the blank were mostly more negative than the measured ones. This layer's mean shift is negative from the blank and positive from the stack with no layer, so the calculation doesn't show which way it moves a threshold.", "threshold_shift_of_all_cells_V": {"mean": -0.241, "standard_error": 0.066, "cells": 127, "mean_from_the_stack_with_no_layer": 0.026}, "r2SCAN": {"vacuum_step_hafnia_less_silica_eV": -1.146, "slab_gap_eV": 2.256, "highest_filled_state_shares": {"O": 0.95, "Si": 0.0, "Hf": 0.04, "V": 0.0, "Sm": 0.01}, "lowest_empty_state_shares": {"O": 0.27, "Si": 0.0, "Hf": 0.03, "V": 0.69, "Sm": 0.0}, "threshold_shift_V": -0.316, "largest_force_left_eV_per_angstrom": 0.145, "dopants": {"Sm": {"effective_coordination_number": 5.33, "oxygen_bond_angstrom": 2.331, "share_of_its_oxygens_on_Si": 0.32, "share_of_its_oxygens_on_Hf": 0.42}, "V": {"effective_coordination_number": 3.66, "oxygen_bond_angstrom": 1.708, "share_of_its_oxygens_on_Si": 0.27, "share_of_its_oxygens_on_Hf": 0.33}}, "Si_O_Si_bridges": 42, "oxygens_on_one_Si": 12, "O_O_bonds": 0}, "structure_from_the_learned_potentials": {"cell_angstrom": [10.5, 10.5, 30.0], "elements": "O Si O O O O O O O O O O O Si Si Si O O Si Si O O O O Si Si O Si Si O Si O Si O O O O Si O Si Si O O O Si O O O O O Si O O O O O O O Si O Si O Si O O Si Si Si Si O O O Hf O O Hf Hf O O O O O O O O O O O O Hf O O O Hf O Hf O O O O O O Hf O Hf O O Hf Hf Hf O O Hf O O O Hf Hf O O O O Hf O Hf Hf O Hf O Hf O Hf O O Hf Hf O O O Hf O O O Hf O V O O V Sm Sm O O O O Sm V O O V O O O O Sm O O O", "tags": "011001110001000011001101111100011001001110000010100101100001111000110011111211222221112122211112112122211122112122221122112121221122211222111212111111111111111111111111", "positions_angstrom": [[9.02, 7.674, 6.321], [8.9, 8.958, 12.538], [1.756, 7.294, 11.128], [6.569, 7.898, 8.931], [5.704, 0.952, 7.973], [4.961, 8.266, 16.211], [5.83, 6.19, 10.809], [2.716, 1.669, 9.972], [7.184, 9.766, 6.383], [5.627, 4.313, 5.755], [6.888, 3.154, 7.64], [7.276, 0.192, 15.932], [9.786, 10.264, 6.281], [10.114, 6.482, 6.659], [3.222, 9.884, 6.601], [6.782, 3.162, 6.012], [7.627, 9.792, 13.198], [1.645, 6.553, 13.682], [4.653, 4.762, 7.021], [9.652, 3.538, 6.296], [3.638, 5.868, 12.06], [9.069, 4.222, 12.744], [3.261, 10.345, 8.153], [5.364, 2.432, 10.036], [5.028, 6.731, 12.174], [2.027, 6.1, 12.169], [1.762, 9.542, 10.044], [1.825, 5.825, 15.128], [9.175, 4.836, 8.918], [6.327, 1.685, 5.521], [5.993, 0.391, 6.449], [6.485, 9.896, 10.237], [2.445, 8.059, 9.88], [0.166, 2.249, 6.154], [3.303, 5.57, 6.596], [5.35, 5.54, 16.169], [5.41, 5.811, 7.987], [2.508, 6.942, 7.013], [4.044, 8.407, 9.932], [8.035, 3.631, 13.858], [7.665, 8.91, 9.645], [2.224, 7.022, 8.606], [3.272, 8.268, 6.521], [9.987, 6.098, 8.251], [8.67, 9.215, 6.812], [1.891, 0.118, 5.98], [8.51, 8.507, 10.987], [4.352, 3.371, 7.857], [4.968, 2.797, 16.336], [10.084, 5.055, 5.849], [0.534, 0.724, 6.684], [9.788, 4.304, 10.272], [1.067, 7.062, 6.302], [4.334, 0.23, 11.284], [5.581, 1.049, 14.139], [8.748, 9.251, 8.433], [8.274, 3.358, 5.44], [9.363, 3.619, 7.879], [5.638, 2.512, 8.446], [3.753, 2.652, 12.152], [5.053, 9.36, 10.834], [9.135, 8.876, 18.938], [10.305, 3.888, 11.733], [4.597, 10.316, 5.881], [0.81, 0.624, 8.313], [6.348, 6.304, 9.187], [4.09, 1.8, 10.876], [4.695, 6.887, 15.411], [2.168, 0.381, 9.203], [7.698, 5.417, 9.182], [5.205, 8.355, 12.107], [1.156, 4.788, 11.926], [0.377, 7.705, 19.277], [2.023, 1.886, 17.336], [7.386, 8.883, 20.868], [2.143, 0.84, 24.127], [2.393, 10.153, 20.376], [9.196, 6.353, 18.707], [3.892, 7.238, 24.559], [3.892, 10.045, 24.5], [7.39, 10.047, 24.507], [7.394, 1.989, 24.558], [3.892, 4.796, 24.505], [2.27, 3.768, 19.013], [7.32, 3.678, 20.761], [7.264, 3.812, 17.522], [9.132, 4.843, 22.551], [4.025, 1.068, 20.928], [9.141, 7.564, 22.744], [9.141, 0.842, 24.13], [5.641, 10.091, 22.546], [10.105, 8.807, 15.732], [1.909, 6.418, 18.803], [5.57, 10.377, 20.329], [0.39, 9.176, 20.869], [2.142, 6.09, 24.132], [8.389, 6.808, 16.24], [0.343, 6.108, 15.825], [9.131, 10.091, 22.546], [3.869, 0.086, 18.691], [7.39, 4.798, 24.513], [5.641, 4.842, 22.551], [5.643, 0.841, 24.131], [8.605, 4.183, 15.266], [5.532, 5.178, 20.419], [4.031, 8.907, 20.797], [3.892, 1.986, 24.557], [0.393, 3.427, 23.032], [0.533, 2.72, 18.832], [2.138, 5.152, 20.429], [2.14, 4.838, 22.549], [1.71, 1.412, 19.861], [3.894, 8.676, 23.029], [2.143, 2.312, 22.74], [5.642, 7.563, 22.746], [2.14, 10.087, 22.544], [9.215, 4.888, 16.952], [9.183, 5.128, 20.481], [0.39, 10.046, 24.497], [0.393, 7.238, 24.557], [0.333, 3.723, 17.017], [9.206, 3.828, 18.885], [0.393, 8.675, 23.028], [2.252, 4.256, 15.091], [7.392, 3.432, 23.035], [9.033, 10.196, 20.44], [7.394, 7.24, 24.56], [3.893, 3.427, 23.031], [9.428, 1.302, 19.21], [7.634, 2.381, 19.281], [0.394, 1.987, 24.557], [9.141, 6.092, 24.135], [5.644, 2.314, 22.746], [3.86, 6.252, 20.557], [7.429, 7.636, 19.199], [5.643, 6.091, 24.136], [9.142, 2.315, 22.744], [0.391, 4.796, 24.503], [5.827, 1.565, 18.788], [3.686, 2.244, 19.317], [3.952, 3.688, 20.916], [2.142, 7.561, 22.742], [0.323, 6.357, 20.796], [7.392, 8.681, 23.032], [0.355, 3.74, 20.81], [7.184, 0.605, 14.293], [0.208, 1.851, 15.185], [0.235, 2.367, 11.91], [5.619, 4.113, 17.115], [3.818, 7.667, 18.773], [0.876, 0.979, 13.261], [2.654, 1.757, 14.685], [3.089, 6.642, 15.763], [6.093, 9.172, 18.664], [7.429, 6.217, 20.683], [4.495, 3.107, 14.041], [1.582, 2.548, 15.812], [5.177, 6.63, 13.861], [8.21, 1.957, 13.886], [9.585, 7.41, 15.192], [1.904, 8.93, 18.847], [4.895, 4.045, 18.69], [9.038, 7.611, 13.505], [5.784, 6.507, 18.81], [5.337, 10.372, 16.963], [10.226, 9.826, 12.653], [7.378, 0.903, 20.668], [6.472, 3.888, 13.668]]}, "structure_after_r2SCAN": {"cell_angstrom": [10.5, 10.5, 30.0], "elements": "O Si O O O O O O O O O O O Si Si Si O O Si Si O O O O Si Si O Si Si O Si O Si O O O O Si O Si Si O O O Si O O O O O Si O O O O O O O Si O Si O Si O O Si Si Si Si O O O Hf O O Hf Hf O O O O O O O O O O O O Hf O O O Hf O Hf O O O O O O Hf O Hf O O Hf Hf Hf O O Hf O O O Hf Hf O O O O Hf O Hf Hf O Hf O Hf O Hf O O Hf Hf O O O Hf O O O Hf O V O O V Sm Sm O O O O Sm V O O V O O O O Sm O O O", "tags": "011001110001000011001101111100011001001110000010100101100001111000110011111211222221112122211112112122211122112122221122112121221122211222111212111111111111111111111111", "positions_angstrom": [[9.02, 7.674, 6.321], [9.273, 8.77, 12.369], [1.926, 7.275, 11.17], [6.569, 7.898, 8.931], [5.704, 0.952, 7.973], [5.547, 7.984, 16.082], [5.849, 6.144, 10.766], [2.764, 1.635, 9.994], [7.184, 9.766, 6.383], [5.627, 4.313, 5.755], [6.888, 3.154, 7.64], [8.097, 0.024, 15.794], [9.786, 10.264, 6.281], [10.114, 6.482, 6.659], [3.222, 9.884, 6.601], [6.782, 3.162, 6.012], [8.018, 9.536, 13.137], [1.653, 6.309, 13.679], [4.653, 4.762, 7.021], [9.652, 3.538, 6.296], [3.783, 5.87, 12.251], [9.406, 4.126, 12.64], [3.261, 10.345, 8.153], [5.408, 2.426, 10.041], [5.2, 6.69, 12.166], [2.169, 6.019, 12.139], [1.82, 9.538, 10.068], [2.336, 5.561, 15.022], [9.175, 4.836, 8.918], [6.327, 1.685, 5.521], [5.993, 0.391, 6.449], [6.569, 9.846, 10.305], [2.508, 8.05, 9.876], [0.166, 2.249, 6.154], [3.303, 5.57, 6.596], [5.828, 5.276, 15.995], [5.41, 5.811, 7.987], [2.508, 6.942, 7.013], [4.105, 8.401, 9.892], [8.502, 3.463, 13.805], [7.716, 8.86, 9.649], [2.224, 7.022, 8.606], [3.272, 8.268, 6.521], [9.987, 6.098, 8.251], [8.67, 9.215, 6.812], [1.891, 0.118, 5.98], [8.647, 8.359, 10.882], [4.352, 3.371, 7.857], [5.548, 2.529, 16.372], [10.084, 5.055, 5.849], [0.534, 0.724, 6.684], [9.896, 4.326, 10.212], [1.067, 7.062, 6.302], [4.377, 0.185, 11.284], [6.096, 0.741, 14.327], [8.748, 9.251, 8.433], [8.274, 3.358, 5.44], [9.363, 3.619, 7.879], [5.638, 2.512, 8.446], [3.819, 2.549, 12.176], [5.111, 9.315, 10.831], [10.018, 8.69, 18.672], [10.56, 3.787, 11.563], [4.597, 10.316, 5.881], [0.81, 0.624, 8.313], [6.348, 6.304, 9.187], [4.16, 1.76, 10.866], [5.264, 6.646, 15.23], [2.168, 0.381, 9.203], [7.698, 5.417, 9.182], [5.217, 8.319, 12.112], [1.422, 4.69, 11.712], [1.263, 7.49, 18.988], [2.091, 1.282, 17.012], [8.274, 8.717, 20.609], [3.042, 0.664, 23.87], [3.249, 9.965, 20.116], [10.024, 6.167, 18.465], [4.791, 7.063, 24.302], [4.791, 9.87, 24.243], [8.29, 9.872, 24.25], [8.293, 1.814, 24.301], [4.792, 4.621, 24.248], [3.13, 3.49, 18.64], [8.181, 3.51, 20.533], [7.982, 3.586, 17.31], [10.031, 4.668, 22.294], [4.906, 0.853, 20.739], [10.04, 7.389, 22.487], [10.04, 0.667, 23.873], [6.54, 9.916, 22.289], [10.839, 8.573, 15.282], [2.771, 6.163, 18.524], [6.46, 10.189, 20.106], [1.273, 8.978, 20.604], [3.042, 5.915, 23.875], [9.148, 6.627, 15.951], [1.034, 5.918, 15.944], [10.03, 9.916, 22.289], [4.623, -0.017, 18.443], [8.289, 4.623, 24.256], [6.54, 4.667, 22.294], [6.542, 0.666, 23.874], [9.256, 3.979, 15.133], [6.454, 5.038, 20.201], [4.906, 8.732, 20.536], [4.791, 1.811, 24.3], [1.292, 3.252, 22.775], [1.339, 2.462, 18.565], [3.023, 4.899, 20.122], [3.039, 4.663, 22.292], [2.582, 1.246, 19.648], [4.793, 8.501, 22.772], [3.042, 2.137, 22.483], [6.542, 7.388, 22.489], [3.039, 9.912, 22.288], [9.947, 4.729, 16.775], [10.066, 4.962, 20.241], [1.289, 9.871, 24.24], [1.292, 7.063, 24.3], [1.017, 3.46, 16.74], [10.014, 3.638, 18.664], [1.292, 8.5, 22.771], [2.768, 4.013, 14.87], [8.291, 3.257, 22.778], [9.924, 9.994, 20.187], [8.293, 7.065, 24.303], [4.792, 3.252, 22.774], [10.264, 1.112, 19.001], [8.476, 2.182, 19.081], [1.293, 1.812, 24.3], [10.04, 5.917, 23.878], [6.544, 2.139, 22.489], [4.748, 6.036, 20.284], [8.305, 7.478, 18.938], [6.542, 5.916, 23.879], [10.042, 2.14, 22.487], [1.29, 4.621, 24.246], [6.66, 1.374, 18.632], [4.575, 2.057, 19.169], [4.774, 3.506, 20.69], [3.041, 7.386, 22.485], [1.213, 6.17, 20.521], [8.291, 8.506, 22.775], [1.249, 3.57, 20.547], [7.757, 0.404, 14.198], [0.635, 1.661, 14.681], [0.477, 2.258, 11.603], [6.331, 3.893, 16.961], [4.732, 7.478, 18.469], [1.494, 0.801, 12.761], [3.158, 1.452, 14.601], [3.64, 6.458, 15.348], [6.896, 8.97, 18.429], [8.323, 6.077, 20.466], [4.864, 2.951, 14.066], [1.92, 2.19, 15.575], [5.781, 6.467, 13.69], [8.635, 1.798, 13.681], [10.333, 7.144, 14.833], [2.765, 8.722, 18.581], [5.731, 3.888, 18.558], [9.574, 7.388, 13.219], [6.756, 6.241, 18.515], [5.983, 10.271, 16.661], [10.543, 9.724, 12.365], [8.263, 0.717, 20.455], [6.926, 3.712, 13.769]]}, "notes_on_the_results": {"known_limit": "Where our DFT code holds a lanthanide's 4f shell in the core, it uses pslibrary's PAW files with an added f projector. That projector was set by agreement with VASP, so a repeat in VASP isn't wholly independent. "}, "run_times": ["melt and quench of 2 cells with the learned potential PET-MAD, 64 runs (168 atoms): 2,203 to 5,305 s each on 4 vCPUs (AMD EPYC, Intel Xeon).", "r²SCAN relaxation in our DFT code, 128 runs (168 atoms): 153 to 782 s each on 16 vCPUs (AMD EPYC, Intel Xeon).", "HSE06 single point in our DFT code, 4 runs (168 atoms): 536 to 917 s each on 16 vCPUs (AMD EPYC)."]}